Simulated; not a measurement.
{"material": "monolayer BiOI on PtTe", "family": "contacts to monolayer semiconductors", "design": {"channel": "BiOI", "contact": "PtTe", "face": null}, "system": "monolayer BiOI on PtTe", "channel": "BiOI", "contact": "PtTe", "contact_structure": "rhombohedral", "contact_face": "(0001)", "method": "One unstrained sheet on a slab of the contact, relaxed in r²SCAN+rVV10 by our DFT code, with 0.1 eV of Gaussian smearing, from a structure that the learned potential PET-MAD had chosen and relaxed. The Fermi level and the electrostatic potential are from r²SCAN+rVV10 single points in our DFT code. The work of separation is from r²SCAN+rVV10 single points on the whole and its two parts, in our DFT code. The free sheet's HSE06 band edges, from our DFT code, with spin–orbit shifts from HSE06 runs with and without the coupling in our DFT code, are placed by the electrostatic potential at the sheet's innermost atoms. The values are the cells' weighted mean. The check against measurements used spin–orbit shifts from r²SCAN+rVV10 in VASP, and wasn't repeated with the shifts that are used here.", "check_against_measurements": {"summary": "Against published spectra of 18 monolayers on clean conductors (such as those of Bruix et al.), hole barriers were 0.20 eV off (root mean square, and 0.64 at worst), and the change from one channel to another 0.13 eV off, while three monolayer transistors' electron barriers (Xing et al. and Liu et al.) were 0.16 to 0.63 eV under the calculated ones. The change from one contact to another is much less sure: in those spectra it was 0.23 eV off, no better than predicting no change (0.20), and in devices, mostly of thicker flakes that were calculated as one sheet, it was 0.34 eV off against 0.42, a gain that rests on one laboratory's series, with only 5 of 14 large calculated changes measured at half their size or more. One more measured contact gave no result, as its relaxation didn't settle. A later comparison, with one spectrum each of MoSSe, WSSe, PtTe₂, phosphorene, arsenene and PbI₂ (such as that of Sakano et al.), was worse: their hole barriers were 0.38 eV off (0.73 for phosphorene), and a change of channel 0.41 eV, against 0.73 for predicting none. Beyond those, only the dichalcogenides of Mo and W, PtSe₂, InSe and GaSe were compared. The other properties, the metallic compounds and most of the other contacts weren't.", "properties": {"electron barrier": {"bar": "missed, with an error of 0.23 eV in a change of contact in spectra, against 0.20 for predicting no change, though it met the bar in devices and, over all the spectra, for a change of channel", "least_change_taken_as_resolved": "0.45 eV"}, "hole barrier": {"bar": "missed, with an error of 0.23 eV in a change of contact in spectra, against 0.20 for predicting no change, though it met the bar in devices and, over all the spectra, for a change of channel", "least_change_taken_as_resolved": "0.45 eV"}}, "failed": {"a barrier's change between two contacts, against spectra": "an error in a change of 0.23 eV, against a bar of 0.40 and 0.20 for predicting no change, though it beat that against devices"}}, "limits": "This is an ideal, clean and static contact to an undoped sheet, unlike a metal that is evaporated straight onto one. The free sheet's edges are moved rigidly, which leaves out the contact's screening of the gap and the mixing of their states. Barriers read from transistors can be far lower. Only pure Fe, Co and Ni have spin, and no charge density wave is looked for, though a contact's free top layer can relax into one. The sheet can shift one thin slab's work function by up to about 0.3 eV.", "caution": "Some of these results are doubtful; see the notes after them.", "definitions": "The electron barrier is the sheet's conduction edge less the Fermi level, and the hole barrier the Fermi level less its valence edge. The spacing is between the two facing planes of atoms. The work of separation parts the two without letting either relax.", "free_sheet": {"structure": "matlockite type", "lattice_A": [3.984, 3.984], "ionisation_energy_eV": 6.767, "electron_affinity_eV": 4.824}, "values": {"electron_barrier_eV": -0.123, "hole_barrier_eV": 2.066, "work_function_of_slab_underside_eV": 4.776, "vacuum_level_change_on_adding_sheet_eV": -0.043, "rigid_work_of_separation_J_per_m2": 0.252, "spacing_between_outer_planes_A": 3.642}, "cells": [{"contact_thickness": "2 layers", "contact_strains": [0.0058, -0.0322], "area_A2": 79.38, "weight": 0.455, "values": {"electron_barrier_eV": -0.146, "hole_barrier_eV": 2.089, "work_function_of_slab_underside_eV": 4.738, "vacuum_level_change_on_adding_sheet_eV": -0.029, "rigid_work_of_separation_J_per_m2": 0.253, "spacing_between_outer_planes_A": 3.658}, "largest_force_eV_per_A": 0.007, "structure_from_learned_potential": {"cell_A": [[3.984, 0.0, 0.0], [0.0, 19.922, 0.0], [0.0, 0.0, 34.823]], "symbols": ["Bi", "I", "Bi", "O", "O", "I", "Bi", "I", "Bi", "O", "O", "I", "Bi", "I", "Bi", "O", "O", "I", "Bi", "I", "Bi", "O", "O", "I", "Bi", "I", "Bi", "O", "O", "I", "Te", "Te", "Te", "Te", "Te", "Te", "Pt", "Pt", "Pt", "Pt", "Pt", "Pt", "Pt", "Pt", "Pt", "Pt", "Pt", "Pt", "Te", "Te", "Te", "Te", "Te", "Te", "Te", "Te", "Te", "Te", "Te", "Te", "Pt", "Pt", "Pt", "Pt", "Pt", "Pt", "Pt", "Pt", "Pt", "Pt", "Pt", "Pt", "Te", "Te", "Te", "Te", "Te", "Te"], "positions_A": [[2.501, 5.379, 25.95], [4.495, 7.372, 27.817], [4.488, 7.369, 23.512], [2.505, 7.367, 24.725], [4.491, 5.375, 24.717], [2.475, 5.39, 21.583], [2.502, 9.363, 25.953], [4.491, 11.357, 27.815], [4.492, 11.357, 23.511], [2.501, 11.356, 24.717], [4.498, 9.363, 24.721], [2.552, 9.334, 21.631], [2.503, 13.351, 25.951], [4.492, 15.34, 27.815], [4.492, 15.344, 23.514], [2.501, 15.341, 24.718], [4.489, 13.349, 24.714], [2.442, 13.346, 21.589], [2.503, 17.342, 25.955], [4.496, 19.329, 27.818], [4.489, 19.334, 23.516], [2.506, 19.335, 24.729], [4.499, 17.337, 24.723], [2.55, 17.368, 21.641], [2.502, 21.331, 25.952], [4.487, 23.313, 27.823], [4.492, 23.312, 23.5], [2.495, 23.314, 24.71], [4.491, 21.331, 24.719], [2.478, 21.321, 21.598], [1.983, 16.736, 18.016], [0.021, 13.464, 18.018], [1.984, 10.17, 18.031], [0.015, 6.825, 18.135], [2.0, 3.46, 18.133], [0.011, 0.124, 18.113], [-0.007, 17.823, 16.764], [2.008, 14.495, 16.717], [3.98, 11.203, 16.737], [2.004, 7.869, 16.829], [3.992, 4.549, 16.87], [2.0, 1.208, 16.838], [0.012, 15.584, 15.223], [1.988, 12.25, 15.215], [0.008, 8.92, 15.289], [1.999, 5.607, 15.344], [0.006, 2.301, 15.341], [1.987, 18.91, 15.276], [2.003, 16.669, 13.952], [-0.001, 13.326, 13.934], [2.001, 9.968, 13.978], [0.008, 6.651, 14.033], [1.999, 3.358, 14.044], [-0.003, 0.07, 14.005], [0.0, 17.709, 11.1], [1.992, 14.388, 11.1], [3.984, 11.068, 11.1], [1.992, 7.748, 11.1], [3.984, 4.427, 11.1], [1.992, 1.107, 11.1], [1.992, 18.816, 9.8], [3.984, 15.495, 9.8], [1.992, 12.175, 9.8], [3.984, 8.854, 9.8], [1.992, 5.534, 9.8], [0.0, 2.214, 9.8], [1.992, 16.602, 8.286], [0.0, 13.282, 8.286], [1.992, 9.961, 8.286], [0.0, 6.641, 8.286], [1.992, 3.32, 8.286], [0.0, 0.0, 8.286], [0.0, 17.709, 7.0], [1.992, 14.388, 7.0], [3.984, 11.068, 7.0], [1.992, 7.748, 7.0], [3.984, 4.427, 7.0], [1.992, 1.107, 7.0]]}, "structure_after_dft": {"cell_A": [[3.984, 0.0, 0.0], [0.0, 19.922, 0.0], [0.0, 0.0, 34.823]], "symbols": ["Bi", "I", "Bi", "O", "O", "I", "Bi", "I", "Bi", "O", "O", "I", "Bi", "I", "Bi", "O", "O", "I", "Bi", "I", "Bi", "O", "O", "I", "Bi", "I", "Bi", "O", "O", "I", "Te", "Te", "Te", "Te", "Te", "Te", "Pt", "Pt", "Pt", "Pt", "Pt", "Pt", "Pt", "Pt", "Pt", "Pt", "Pt", "Pt", "Te", "Te", "Te", "Te", "Te", "Te", "Te", "Te", "Te", "Te", "Te", "Te", "Pt", "Pt", "Pt", "Pt", "Pt", "Pt", "Pt", "Pt", "Pt", "Pt", "Pt", "Pt", "Te", "Te", "Te", "Te", "Te", "Te"], "positions_A": [[2.499, 5.378, 25.937], [4.494, 7.374, 27.792], [4.485, 7.368, 23.495], [2.502, 7.368, 24.72], [4.49, 5.376, 24.716], [2.49, 5.383, 21.624], [2.498, 9.359, 25.937], [4.49, 11.358, 27.791], [4.494, 11.359, 23.501], [2.498, 11.359, 24.716], [4.495, 9.364, 24.717], [2.53, 9.342, 21.659], [2.5, 13.347, 25.945], [4.491, 15.341, 27.792], [4.493, 15.341, 23.507], [2.498, 15.34, 24.72], [4.487, 13.349, 24.718], [2.459, 13.347, 21.625], [2.498, 17.34, 25.943], [4.494, 19.328, 27.795], [4.486, 19.333, 23.504], [2.503, 19.333, 24.726], [4.495, 17.335, 24.722], [2.535, 17.357, 21.671], [2.5, 21.327, 25.942], [4.488, 23.313, 27.798], [4.498, 23.31, 23.49], [2.495, 23.312, 24.712], [4.49, 21.327, 24.72], [2.484, 21.324, 21.63], [1.98, 16.745, 17.932], [0.014, 13.464, 17.942], [1.98, 10.168, 17.945], [0.008, 6.828, 18.032], [1.986, 3.471, 18.031], [0.007, 0.136, 18.018], [-0.008, 17.83, 16.69], [2.002, 14.502, 16.652], [3.976, 11.206, 16.667], [1.998, 7.876, 16.741], [3.981, 4.555, 16.777], [1.996, 1.218, 16.754], [0.008, 15.595, 15.167], [1.986, 12.26, 15.157], [0.004, 8.935, 15.214], [1.99, 5.62, 15.258], [0.003, 2.312, 15.259], [1.986, 18.919, 15.206], [2.0, 16.674, 13.895], [-0.006, 13.338, 13.883], [1.997, 9.986, 13.91], [-0.003, 6.67, 13.957], [1.996, 3.371, 13.966], [-0.006, 0.076, 13.938], [0.0, 17.709, 11.158], [1.992, 14.388, 11.158], [3.984, 11.068, 11.158], [1.992, 7.748, 11.158], [3.984, 4.427, 11.158], [1.992, 1.107, 11.158], [1.992, 18.816, 9.871], [3.984, 15.495, 9.871], [1.992, 12.175, 9.871], [3.984, 8.854, 9.871], [1.992, 5.534, 9.871], [0.0, 2.214, 9.871], [1.992, 16.602, 8.369], [0.0, 13.282, 8.369], [1.992, 9.961, 8.369], [0.0, 6.641, 8.369], [1.992, 3.32, 8.369], [0.0, 0.0, 8.369], [0.0, 17.709, 7.091], [1.992, 14.388, 7.091], [3.984, 11.068, 7.091], [1.992, 7.748, 7.091], [3.984, 4.427, 7.091], [1.992, 1.107, 7.091]]}}, {"contact_thickness": "2 layers", "contact_strains": [0.0162, 0.0058], "area_A2": 111.13, "weight": 0.545, "values": {"electron_barrier_eV": -0.103, "hole_barrier_eV": 2.047, "work_function_of_slab_underside_eV": 4.807, "vacuum_level_change_on_adding_sheet_eV": -0.055, "rigid_work_of_separation_J_per_m2": 0.251, "spacing_between_outer_planes_A": 3.628}, "largest_force_eV_per_A": 0.032, "structure_from_learned_potential": {"cell_A": [[3.984, 0.0, 0.0], [0.0, 27.891, 0.0], [0.0, 0.0, 34.393]], "symbols": ["Bi", "I", "Bi", "O", "O", "I", "Bi", "I", "Bi", "O", "O", "I", "Bi", "I", "Bi", "O", "O", "I", "Bi", "I", "Bi", "O", "O", "I", "Bi", "I", "Bi", "O", "O", "I", "Bi", "I", "Bi", "O", "O", "I", "Bi", "I", "Bi", "O", "O", "I", "Te", "Te", "Te", "Te", "Te", "Te", "Te", "Te", "Pt", "Pt", "Pt", "Pt", "Pt", "Pt", "Pt", "Pt", "Pt", "Pt", "Pt", "Pt", "Pt", "Pt", "Pt", "Pt", "Te", "Te", "Te", "Te", "Te", "Te", "Te", "Te", "Te", "Te", "Te", "Te", "Te", "Te", "Te", "Te", "Pt", "Pt", "Pt", "Pt", "Pt", "Pt", "Pt", "Pt", "Pt", "Pt", "Pt", "Pt", "Pt", "Pt", "Pt", "Pt", "Te", "Te", "Te", "Te", "Te", "Te", "Te", "Te"], "positions_A": [[2.516, 7.523, 25.531], [4.502, 9.504, 27.393], [4.504, 9.504, 23.084], [2.511, 9.507, 24.292], [4.503, 7.52, 24.296], [2.466, 7.527, 21.174], [2.513, 11.506, 25.524], [4.506, 13.488, 27.389], [4.499, 13.491, 23.08], [2.515, 13.493, 24.296], [4.507, 11.501, 24.293], [2.542, 11.536, 21.192], [2.512, 15.485, 25.52], [4.499, 17.466, 27.392], [4.503, 17.464, 23.065], [2.507, 17.466, 24.278], [4.503, 15.486, 24.289], [2.496, 15.473, 21.169], [2.513, 19.449, 25.518], [4.506, 21.444, 27.387], [4.501, 21.441, 23.079], [2.517, 21.438, 24.293], [4.502, 19.447, 24.286], [2.479, 19.458, 21.15], [2.513, 23.429, 25.524], [4.503, 25.426, 27.392], [4.504, 25.428, 23.085], [2.512, 25.425, 24.293], [4.51, 23.43, 24.292], [2.566, 23.401, 21.196], [2.517, 27.416, 25.531], [4.506, 29.415, 27.392], [4.506, 29.413, 23.096], [2.516, 29.41, 24.302], [4.502, 27.415, 24.295], [2.449, 27.402, 21.162], [2.516, 31.415, 25.533], [4.507, 33.406, 27.392], [4.505, 33.412, 23.097], [2.518, 33.413, 24.305], [4.514, 31.412, 24.3], [2.581, 31.414, 21.225], [1.984, 24.412, 17.65], [0.014, 20.91, 17.731], [2.002, 17.396, 17.727], [0.012, 13.892, 17.734], [1.99, 10.387, 17.661], [0.013, 6.928, 17.63], [1.972, 3.46, 17.577], [0.018, -0.003, 17.63], [-0.006, 25.566, 16.435], [2.003, 22.068, 16.501], [0.008, 18.585, 16.53], [2.001, 15.079, 16.523], [3.982, 11.594, 16.485], [2.001, 8.096, 16.42], [3.968, 4.633, 16.388], [2.006, 1.137, 16.399], [0.007, 23.224, 15.001], [1.999, 19.744, 15.041], [0.007, 16.263, 15.05], [1.99, 12.778, 15.021], [0.006, 9.294, 14.969], [1.978, 5.802, 14.921], [0.009, 2.309, 14.921], [1.988, 26.71, 14.943], [1.999, 24.379, 13.758], [0.008, 20.902, 13.801], [1.999, 17.43, 13.818], [0.0, 13.961, 13.806], [1.998, 10.482, 13.762], [-0.011, 6.994, 13.718], [2.0, 3.486, 13.702], [-0.002, -0.012, 13.716], [0.0, 25.567, 10.916], [1.992, 22.08, 10.916], [0.0, 18.594, 10.916], [1.992, 15.108, 10.916], [3.984, 11.621, 10.916], [1.992, 8.135, 10.916], [3.984, 4.648, 10.916], [1.992, 1.162, 10.916], [1.992, 26.729, 9.685], [3.984, 23.243, 9.685], [1.992, 19.756, 9.685], [3.984, 16.27, 9.685], [1.992, 12.784, 9.685], [3.984, 9.297, 9.685], [1.992, 5.811, 9.685], [0.0, 2.324, 9.685], [1.992, 24.405, 8.204], [0.0, 20.918, 8.204], [1.992, 17.432, 8.204], [0.0, 13.946, 8.204], [1.992, 10.459, 8.204], [0.0, 6.973, 8.204], [1.992, 3.486, 8.204], [0.0, 0.0, 8.204], [0.0, 25.567, 7.0], [1.992, 22.08, 7.0], [0.0, 18.594, 7.0], [1.992, 15.108, 7.0], [3.984, 11.621, 7.0], [1.992, 8.135, 7.0], [3.984, 4.648, 7.0], [1.992, 1.162, 7.0]]}, "structure_after_dft": {"cell_A": [[3.984, 0.0, 0.0], [0.0, 27.891, 0.0], [0.0, 0.0, 34.393]], "symbols": ["Bi", "I", "Bi", "O", "O", "I", "Bi", "I", "Bi", "O", "O", "I", "Bi", "I", "Bi", "O", "O", "I", "Bi", "I", "Bi", "O", "O", "I", "Bi", "I", "Bi", "O", "O", "I", "Bi", "I", "Bi", "O", "O", "I", "Bi", "I", "Bi", "O", "O", "I", "Te", "Te", "Te", "Te", "Te", "Te", "Te", "Te", "Pt", "Pt", "Pt", "Pt", "Pt", "Pt", "Pt", "Pt", "Pt", "Pt", "Pt", "Pt", "Pt", "Pt", "Pt", "Pt", "Te", "Te", "Te", "Te", "Te", "Te", "Te", "Te", "Te", "Te", "Te", "Te", "Te", "Te", "Te", "Te", "Pt", "Pt", "Pt", "Pt", "Pt", "Pt", "Pt", "Pt", "Pt", "Pt", "Pt", "Pt", "Pt", "Pt", "Pt", "Pt", "Te", "Te", "Te", "Te", "Te", "Te", "Te", "Te"], "positions_A": [[2.512, 7.518, 25.526], [4.501, 9.502, 27.371], [4.508, 9.499, 23.077], [2.509, 9.502, 24.294], [4.499, 7.515, 24.301], [2.476, 7.521, 21.212], [2.512, 11.505, 25.511], [4.507, 13.485, 27.365], [4.499, 13.487, 23.063], [2.518, 13.489, 24.292], [4.507, 11.496, 24.292], [2.535, 11.523, 21.226], [2.514, 15.48, 25.506], [4.502, 17.465, 27.366], [4.513, 17.464, 23.055], [2.512, 17.465, 24.278], [4.507, 15.481, 24.286], [2.532, 15.479, 21.197], [2.514, 19.448, 25.505], [4.505, 21.445, 27.363], [4.498, 21.44, 23.062], [2.514, 21.44, 24.289], [4.503, 19.448, 24.284], [2.499, 19.453, 21.189], [2.509, 23.425, 25.508], [4.5, 25.427, 27.367], [4.505, 25.43, 23.074], [2.508, 25.428, 24.291], [4.506, 23.432, 24.289], [2.539, 23.409, 21.229], [2.511, 27.411, 25.522], [4.502, 29.414, 27.37], [4.501, 29.412, 23.089], [2.51, 29.41, 24.303], [4.498, 27.416, 24.297], [2.471, 27.409, 21.204], [2.508, 31.41, 25.524], [4.503, 33.405, 27.372], [4.5, 33.41, 23.09], [2.511, 33.41, 24.307], [4.506, 31.41, 24.303], [2.548, 31.414, 21.263], [1.98, 24.416, 17.567], [0.009, 20.914, 17.648], [1.983, 17.397, 17.65], [0.007, 13.888, 17.651], [1.984, 10.385, 17.578], [0.013, 6.919, 17.559], [1.978, 3.457, 17.503], [0.014, -0.004, 17.555], [-0.008, 25.569, 16.359], [1.998, 22.074, 16.424], [-0.006, 18.586, 16.459], [1.996, 15.081, 16.451], [3.98, 11.593, 16.409], [2.001, 8.094, 16.352], [3.976, 4.63, 16.315], [2.001, 1.14, 16.326], [0.004, 23.233, 14.943], [1.988, 19.749, 14.985], [0.003, 16.27, 14.995], [1.989, 12.784, 14.963], [0.007, 9.297, 14.918], [1.985, 5.804, 14.87], [0.007, 2.314, 14.87], [1.986, 26.716, 14.888], [1.997, 24.387, 13.692], [-0.004, 20.909, 13.742], [1.995, 17.437, 13.756], [-0.003, 13.968, 13.746], [1.999, 10.485, 13.703], [-0.006, 6.996, 13.666], [1.999, 3.489, 13.643], [-0.006, -0.006, 13.659], [0.0, 25.567, 10.97], [1.992, 22.08, 10.97], [0.0, 18.594, 10.97], [1.992, 15.108, 10.97], [3.984, 11.621, 10.97], [1.992, 8.135, 10.97], [3.984, 4.648, 10.97], [1.992, 1.162, 10.97], [1.992, 26.729, 9.742], [3.984, 23.243, 9.742], [1.992, 19.756, 9.742], [3.984, 16.27, 9.742], [1.992, 12.784, 9.742], [3.984, 9.297, 9.742], [1.992, 5.811, 9.742], [0.0, 2.324, 9.742], [1.992, 24.405, 8.287], [0.0, 20.918, 8.287], [1.992, 17.432, 8.287], [0.0, 13.946, 8.287], [1.992, 10.459, 8.287], [0.0, 6.973, 8.287], [1.992, 3.486, 8.287], [0.0, 0.0, 8.287], [0.0, 25.567, 7.078], [1.992, 22.08, 7.078], [0.0, 18.594, 7.078], [1.992, 15.108, 7.078], [3.984, 11.621, 7.078], [1.992, 8.135, 7.078], [3.984, 4.648, 7.078], [1.992, 1.162, 7.078]]}}], "notes_on_the_results": {"notes": ["in the second cell, the contact's top layer has distorted, by up to 0.09 Å, as in a charge density wave that fits this cell or by the sheet's pull, while the slab's bottom was held flat, so the barriers and the step in the vacuum level include any change that this makes in the contact", "in the slab's own method the sheet's conduction edge lies at +0.03 eV from the Fermi level, so with 0.1 eV of smearing electrons enter that band and hold the Fermi level there; the electron barrier uses HSE06's edge with its spin–orbit shift, which lies at −0.16 eV from that one", "a negative electron barrier means that there is none, and its size is overstated, by up to 0.16 eV, since in the slab's own method, which has no spin–orbit coupling, that band begins to fill so much later"]}, "run_times": ["starting structure from the learned potential PET-MAD, 2 runs (78 to 106 atoms): 37 to 45 s each on 16 vCPUs (AMD EPYC).", "r²SCAN+rVV10 relaxation in our DFT code (78 atoms): 1,162 s on 16 vCPUs (AMD EPYC).", "r²SCAN+rVV10 single point in our DFT code, 2 runs (78 to 106 atoms): 179 to 371 s each on 60 vCPUs (Intel Xeon).", "r²SCAN+rVV10 single points on the whole and its two parts in our DFT code (78 atoms): 353 s on 16 vCPUs (AMD EPYC).", "r²SCAN+rVV10 relaxation in our DFT code (106 atoms): 2,181 s on 60 vCPUs (Intel Xeon).", "r²SCAN+rVV10 single points on the whole and its two parts in our DFT code (106 atoms): 304 s on 60 vCPUs (AMD EPYC).", "HSE06 run on the free sheet of BiOI for its spin–orbit shifts, without the coupling, started from r²SCAN, in our DFT code (6 atoms): 30 s on 16 vCPUs (Intel Xeon).", "HSE06 run on the free sheet of BiOI for its spin–orbit shifts, with the coupling, started from r²SCAN, in our DFT code (6 atoms): 369 s on 16 vCPUs (Intel Xeon)."]}